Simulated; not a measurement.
{"formula": "TlV5Se8", "space_group": "Cm", "property": "orbital make-up of the electronic states", "method": {"name": "r²SCAN, with Löwdin's projections of the states", "program": "our DFT code", "known_error": "In our tests on 61 crystals, our DFT code and VASP agreed within 0.05 eV on a centre and 1 point on a share nine times in ten, but another choice of orbitals often changes a share by 10 to 60% of itself, and typically moves a centre by 0.1 eV, or by 0.3 for an early metal's d and 0.7 for a metal's p."}, "notes": ["Our DFT code projects the states on free atoms' orbitals, made orthogonal by Löwdin's method, and our own script averages over energy, so counts and shares are approximate.", "A shell's centre is the mean energy of the middle 80% of its filled states, over all its element's atoms, and its marks are the means around their 10% and 90% points. Its count includes its share of the bonds, so a formally empty shell has one too.", "Energies are from the valence-band top, and states are counted down to −17 eV. A shell may have gaps between its marks, so its centre is a mean and needn't be a level. Weight in a distant band can pull a mark far out, and the centre too.", "The shares of the highest filled and the lowest empty state are means over any states that are degenerate with them. Those within 0.3 eV can differ, since a flatter band nearby can outweigh that state.", "The rest of the states lies in shells that aren't named, such as most elements' outer s, or in no orbital, as between the atoms. Most metals' empty p shells aren't projected on, so their neighbours' counts and shares take in part of that weight.", "These states are calculated without spin–orbit coupling, which would split Se 4p and Tl 6p.", "The remaining notes are on the crystal's structure and ground state.", "r²SCAN can choose the wrong magnetic order, or give one to a crystal that really has none."], "caution": "The crystal's structure or ground state is in some doubt; see the notes after the results.", "structure": {"cell": {"a": 18.847, "b": 3.663, "c": 8.948, "beta": 105.18}, "sites": [["Tl", "2a", 0, 0, 0], ["V", "2a", 0.1489, 0, 0.4674], ["V", "2a", 0.2003, 0, 0.8307], ["V", "2a", 0.4818, 0, 0.4924], ["V", "2a", 0.7762, 0, 0.1293], ["V", "2a", 0.8431, 0, 0.5043], ["Se", "2a", 0.0646, 0, 0.6443], ["Se", "2a", 0.2543, 0, 0.3269], ["Se", "2a", 0.3263, 0, 0.9931], ["Se", "2a", 0.4067, 0, 0.6799], ["Se", "2a", 0.5727, 0, 0.3102], ["Se", "2a", 0.6512, 0, 0.9732], ["Se", "2a", 0.7325, 0, 0.6436], ["Se", "2a", 0.9154, 0, 0.3141]], "relaxed_in": "r²SCAN", "starting_structure": "a measured one from the Crystallography Open Database"}, "values": {"filled_shells": {"Tl 6s": {"electrons_per_atom": 1.9, "centre_eV": -5.39, "lower_mark_eV": -6.8, "upper_mark_eV": -2.5}, "Tl 6p": {"electrons_per_atom": 0.9, "centre_eV": null, "lower_mark_eV": null, "upper_mark_eV": -1.6}, "V 3d": {"electrons_per_atom": 3.7, "centre_eV": -1.94, "lower_mark_eV": -4.8, "upper_mark_eV": -0.4}, "Se 4p": {"electrons_per_atom": 4.6, "centre_eV": -3.29, "lower_mark_eV": -5.2, "upper_mark_eV": -1.5}}, "shares_within_0.3_eV_of_the_valence_band_top_percent": {"V 3d": 73, "Se 4p": 24, "Tl 6p": 1, "the rest": 2}, "shares_within_0.3_eV_of_the_conduction_band_bottom_percent": {"V 3d": 79, "Se 4p": 18, "Tl 6p": 1, "the rest": 2}, "shares_of_the_highest_filled_state_percent": {"V 3d": 64, "Se 4p": 30, "Tl 6s": 1, "Tl 6p": 1, "the rest": 4}, "shares_of_the_lowest_empty_state_percent": {"V 3d": 77, "Se 4p": 16, "Tl 6p": 2, "the rest": 5}, "other_spins_edge_below_the_valence_band_top_eV": 0.49, "other_spins_edge_above_the_conduction_band_bottom_eV": 0.49, "top_and_bottom_have_opposite_spins": false}, "ground_state": {"method": "r²SCAN", "program": "our DFT code", "energy_above_hull_meV_per_atom": 4, "magnetic_order": "ferromagnetic", "kind_of_order_is_decided_in_this_method": false}, "notes_on_the_results": {"notes": ["Part of Tl 6p lies far down, among the s bands, which pull its lower mark down to −13.6 eV, and can pull its centre too, which comes out at −5.89 eV, so neither is given as a value.", "The remaining notes are on the crystal's structure and ground state.", "Its volume ends 8% larger than in the measured structure from which it began, which is beyond the usual error.", "The crystal's relaxation began in space group C2/m with 14 atoms in the primitive cell, and didn't keep that symmetry.", "The magnetic order is undecided, since an order that lay near or below parallel spins in rougher runs has no final run on this structure.", "Calculated moments can open a gap as narrow as this crystal's in one that is really a metal, as r²SCAN's do in TaSe₂, though a real gap may also be wider."]}, "run_times": {"this_property": ["Our DFT code, r²SCAN single point with density of states (14 atoms, 256 k-points, 1,792-point k-mesh for the density of states, spin-polarised): 13 min on 16 vCPUs (AMD EPYC)."]}}